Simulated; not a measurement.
{"formula": "RbTmO2", "space_group": "R-3m", "property": "point defect", "of": {"defect": "interstitial Tm"}, "method": {"name": "HSE06 supercell at one k-point, with the atoms held where r²SCAN left them after a search in PBEsol, and corrected for its size, with the 4f electrons of Tm held in the core, as many as Tm³⁺ has", "program": "VASP 6.6.1, with our DFT code for the band gap and the permittivities, and pydefect 0.10.1 for the correction", "known_error": "This sort of defect wasn't checked systematically, but donors' levels deeper than 0.1 eV were 0.3 eV from measured ones on average, and anion vacancies' 0.5 eV; any level at which the 4f shell of Tm gains or loses an electron is missing, and so is any charge that needs one."}, "notes": ["Charges from +3 to +1 were calculated, in a supercell of 48 atoms whose images lie 9.6 Å apart. There, at one mean-value k-point, away from Γ, VASP relaxed ten defect structures with PBEsol, and then, with r²SCAN, the best at each charge that the defect held. A relaxation stops, often at its first step in the second functional, once it is predicted to gain under 4 meV more in the first or 8 meV in the second, and that gain is counted. One that runs out of steps may have up to 50 meV left. The size correction (after Kumagai and Oba) uses a static permittivity of 9.8 to 15.9 by axis.", "Only its likeliest places were calculated, so a lower one may have been missed. Only the nearest neighbours are listed, so longer bonds may be left out.", "The remaining notes are on the crystal's structure and ground state.", "Tm is calculated as trivalent, with its 4f electrons held in the core, so their moment and levels are left out. Its PAW file is pslibrary's, regenerated with an added f projector that was set by agreement with VASP.", "Tm's empty 4f level may really lie below the conduction band, and narrow the gap.", "The gap in r²SCAN is usually too narrow, unless a real 4f level lies inside it."], "caution": "Some of these results are doubtful; see the notes after them.", "structure": {"cell": {"a": 3.413, "c": 19.455}, "sites": [["Rb", "3a", 0, 0, 0], ["Tm", "3b", 0, 0, 0.5], ["O", "6c", 0, 0, 0.2244]], "relaxed_in": "r²SCAN", "starting_structure": "a measured one from the Crystallography Open Database"}, "values": {"host_band_gap_eV": 5.16, "stable_charges": null, "transition_levels": [{"charges": "+3/+1", "above_valence_band_eV": 3.58, "below_conduction_band_eV": 1.57}, {"charges": "+1/0", "above_valence_band_eV": null, "below_conduction_band_eV": null}]}, "ground_state": {"method": "r²SCAN", "program": "our DFT code", "energy_above_hull_meV_per_atom": 0, "magnetic_order_without_4f_moments": "none"}, "notes_on_the_results": {"notes": ["VASP then ran HSE06 on three of the defect's structures and on the perfect cell, with the atoms held. Those are the states that were stable in r²SCAN or might become so, and the hybrid hasn't tested any other charge. The valence-band top is the perfect cell's highest level, moved by r²SCAN's step from its k-point to the true top, and the gap of 5.2 eV is HSE06's by our DFT code. The 4f electrons of Tm are held in the core, so any band edge, level or trapping that they would bring is left out.", "The study in r²SCAN has these doubts. No charge more negative than +1 was calculated. The defect may rearrange again to take more carriers, so which of those are stable isn't known. The hybrid ran only on its structures, so a level beside a charge of 0 isn't settled here either.", "As the Fermi level rises through the gap, the defect's charge seems to go from +3 to +1, then 0. (+3/+1) lies 3.58 eV above the valence-band top and 1.57 eV below the conduction-band bottom. It takes more than one electron at once (negative U), and there the charge +2 lies 0.46 eV higher. (+1/0) isn't settled: at a charge of 0, its electron might trap itself in so polar a crystal, and no distortion that would trap it was calculated. It isn't known whether the defect can turn negative.", "Counting from the valence-band top, the study from r²SCAN's energies, in the same gap, has (+3/+1) at 3.60 eV; (+1/0) not settled. Not all of that study's levels are settled.", "At a charge of +3, it has 4 O at 2.09 to 2.27 Å, and one O atom has moved 0.8 Å towards it. At a charge of +1, it has 3 O at 2.09 Å, and one Tm atom has moved 1.3 Å away from it.", "HSE06 often makes so wide a gap too narrow, by a few tenths of an eV or, in the widest, by over 2 eV, so levels may lie further from one edge or both than is given, and one just inside the true gap may be missed.", "Another form of this crystal is 2 meV per atom lower, so this one may be unstable to a distortion that this supercell can't hold."]}, "run_times": {"this_property": ["Our DFT code, r²SCAN single point (4 atoms, 196 k-points): 5 s on 4 vCPUs (Intel Xeon).", "Our DFT code, HSE06 single point with band energies (4 atoms, 100 k-points, bands at 1 k-point): 30 s on 16 vCPUs (Intel Xeon).", "Our DFT code, r²SCAN single point with band energies (4 atoms, 432 k-points, bands at 4 k-points): 6 s on 4 vCPUs (Intel Xeon).", "Our DFT code, r²SCAN DFPT Γ-point phonons, permittivity and Born charges with their ground state (4 atoms, 196 k-points, 256-point k-mesh for the field's response in a reduced basis, 672-point k-mesh for the sum of the electric susceptibility): 2.7 min on 4 vCPUs (Intel Xeon).", "pydefect, finite-size charge corrections, 16 runs: 1 to 3 s each on 4 vCPUs, summing to 33 s.", "Its runs, timed or not, include those on the perfect crystal, and the semilocal search for the defect's structures."]}}